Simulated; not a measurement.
{"formula": "CeMn4S8", "space_group": "R-3m", "property": "plasma frequency and Fermi velocity", "method": {"name": "r²SCAN", "program": "The DFT code and BoltzTraP2 26.3.1", "known_error": "In our tests on 28 metals, its plasma frequencies missed the measured ones by 13% in the median and were mostly too high, most of all in the magnets Fe and FeSn, at 1.7 and 2.6 times the measured."}, "notes": ["BoltzTraP2 interpolated the bands from 226 irreducible k-points. The sums over the Fermi surface are at 300 K, without spin–orbit coupling, averaged over magnetic domains. The plasma frequency is Drude's, unscreened. All electrons are taken to have one mean free path λ, which isn't calculated. Correlations that make electrons heavier are left out.", "These are the figures of the magnetic order that is given, and can change much with that order.", "Where Ce's 4f states lie at the Fermi level, their correlation can make the real velocity and plasma frequency far lower.", "The remaining notes are on the crystal's structure and ground state.", "r²SCAN leaves the 4f electron of trivalent Ce at the Fermi level, which can make an insulator a metal. A partly filled 4f shell has several states in r²SCAN, and a calculation can end in one that is up to 0.1 eV per atom above the lowest.", "Without a U, r²SCAN can turn an insulating sulfide or selenide with moments into a metal, as r²SCAN did GaV₄S₈ in our tests, though most such metals had no gap in HSE06 either.", "r²SCAN can give a metal moments that are too large, or that the real one lacks, and can choose the wrong order."], "caution": "The crystal's structure or ground state is in some doubt; see the notes after the results.", "structure": {"cell": {"a": 7.037, "c": 19.337}, "sites": [["Ce", "3a", 0, 0, 0], ["Mn", "3b", 0, 0, 0.5], ["Mn", "9d", 0.5, 0, 0.5], ["S", "6c", 0, 0, 0.2324], ["S", "18h", 0.1654, 0.8346, 0.0963]], "relaxed_in": "r²SCAN", "starting_structure": "a calculated one from the Alexandria database"}, "values": {"plasma_frequency_eV": 1.5, "rms_fermi_velocity_1e5_m_per_s": 2.1, "resistivity_times_mean_free_path_1e-16_ohm_m2": 50.1, "lowest_plasma_frequency_eV": 1.16, "highest_plasma_frequency_eV": 1.64, "resistivity_times_mean_free_path_along_best_axis_1e-16_ohm_m2": 43.0, "resistivity_times_mean_free_path_along_worst_axis_1e-16_ohm_m2": 75.0, "spin_polarisation_of_current_percent": -64}, "ground_state": {"method": "r²SCAN", "program": "dft", "energy_above_hull_meV_per_atom": 73, "magnetic_order": "ferrimagnetic", "kind_of_order_is_decided_in_this_method": false}, "notes_on_the_results": {"notes": ["The plasma frequency is 1.64 eV in the ab plane and 1.16 along c, with a root mean square of 1.50.", "The resistivity times λ is 43.0 × 10⁻¹⁶ Ω m² in the ab plane and 75.0 along c, with a harmonic mean of 50.1.", "The mean plasma frequency is 0.63 eV for the majority spin and 1.35 eV for the minority spin, which add in squares. In these sums the two spins have 0.10 and 0.31 states per eV and atom, with root-mean-square velocities of 1.83 and 2.18 × 10⁵ m/s. With one relaxation time, the current's spin polarisation is 64%, in favour of the minority spin.", "The remaining notes are on the crystal's structure and ground state.", "The magnetic order is undecided, since the lowest states are too close to rank with confidence.", "In its magnetic order, a distortion strains the crystal by up to 0.9% and shifts atoms by up to 0.07 Å, which is averaged out in the structure that is given."]}, "run_times": {"this_property": ["r²SCAN single point with band energies, 3 runs (13 atoms, 336 k-points, spin-polarised): from 28 s (bands at 86 k-points) to 66 s (bands at 320 k-points) on 16 vCPUs (Intel Xeon), summing to 2.2 min.", "BoltzTraP2, band interpolation and Boltzmann transport, 2 runs (13 atoms, 11 bands): 5 s (226 irreducible k-points) and 6 s (86 irreducible k-points) on 4 vCPUs (AMD EPYC).", "Together these used 36 vCPU-minutes."]}}